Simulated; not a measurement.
{"formula": "VFe2Ni9", "space_group": "P4/mmm", "property": "magnetocrystalline anisotropy and orbital moments", "method": {"name": "r²SCAN with spin–orbit coupling, in the projected form, by second variation, summed by tetrahedra", "program": "dft", "known_error": "On 20 ferromagnetic metals in our tests, given their measured structures and orders, it had the measured easy direction for 16 and the anisotropy constant within a factor of two for 10, but another order can reverse its sign. r²SCAN has no unique form for spins that can tilt. On 60 random magnets with small cells, in the DFT code but with smearing, older PAW data and coarser k-meshes, the spin–orbit part in its multicollinear form, which we trust less, differed from the projected form's by a median of 21%, and had the other sign for 6. In the projected form, second variation came within 10% of self-consistent runs for 56 of the 58 of those that had both."}, "notes": ["These values belong to the calculated collinear order, which may well not be the real one, and another order would have others.", "The anisotropy is for 0 K, and includes the dipolar energy. We haven't tested the orbital moments against measurements.", "The remaining notes are on the crystal's structure and ground state.", "r²SCAN puts the magnetic metals Cr, Fe and Co too low in energy beside many of their compounds, so one that has been made can seem unstable, most of all where that element is among its competing phases.", "r²SCAN can give a metal moments that are too large, or that the real one lacks, and can choose the wrong order."], "caution": "The crystal's structure or ground state is in some doubt; see the notes after the results.", "structure": {"cell": {"a": 3.514, "c": 10.557}, "sites": [["V", "1a", 0, 0, 0], ["Fe", "2g", 0, 0, 0.3351], ["Ni", "1c", 0.5, 0.5, 0], ["Ni", "2e", 0, 0.5, 0.5], ["Ni", "2h", 0.5, 0.5, 0.333], ["Ni", "4i", 0, 0.5, 0.1656]], "relaxed_in": "r²SCAN", "starting_structure": "a calculated one from the Alexandria database"}, "values": {"anisotropy_constant_MJ_per_m3": -0.5, "anisotropy_energy_meV_per_magnetic_atom": -0.068, "easy_plane_at_right_angles_to": "c", "direction_is_clear_of_the_k_point_error": true, "orbital_moments_μB": {"spins along c": {"Fe": 0.054, "Ni2": 0.044, "Ni3": 0.042, "Ni4": 0.028}, "spins along a": {"Fe": 0.054, "Ni2": 0.043, "Ni3": 0.044, "Ni4": 0.027}}}, "ground_state": {"method": "r²SCAN", "program": "dft", "energy_above_hull_meV_per_atom": 19, "magnetic_order": "antiferromagnetic", "kind_of_order_is_decided_in_this_method": false}, "notes_on_the_results": {"notes": ["In the calculated order, spins are parallel out to 6.58 Å, and opposed in 1/5 of the Ni3–Ni3 pairs at 7.03 Å and in all of the Fe–Fe pairs at 7.08 Å. That leaves out the Ni atoms with smaller moments. An element's sites are numbered as they come in the structure. The real crystal's pattern can be another.", "Spin–orbit coupling is added to the collinear state by second variation. In r²SCAN the spin moments within atomic spheres are Fe ±3.25, Ni2 ±0.78, Ni3 ±0.75, Ni4 ±0.49 μB. The magnetic atoms are taken to be those of Fe, Ni2 and Ni3.", "The spins lie in the plane at right angles to c. Along c they cost 0.068 meV per magnetic atom more, so K = −0.50 MJ/m³, to within about 0.02 from the k-points and how they are summed.", "In meV per magnetic atom, the energy along a less that along c is made of +0.005 from spin–orbit coupling in second variation with smearing, −0.005 from removing the smearing and −0.069 from the dipolar fields between the atoms (without a sample's shape). Half the change in each element's spin–orbit energy is V −0.002, Fe +0.000, Ni +0.007. That splits what two elements cause together equally between them, and would add up to the first part if second order were exact. The shares leave out what removing the smearing adds, so they are at best a rough guide to which element causes the anisotropy.", "Orbital moments are means over a site's atoms, projected on orthogonalised (Löwdin) atomic orbitals, in second variation, and positive where parallel to the atom's spin.", "The dipolar part is summed over the spin density of the run without spin–orbit coupling. It leaves out each atom's field on itself, taking an atom to be all the points that lie nearest to it.", "In its projected form, r²SCAN sees the spin density only along the direction that is being tested, so a tilt of the spins away from that direction has no exchange field.", "The finest k-mesh has 1,296 points. The directions' energies are summed on it by tetrahedra, which have no smearing but converge more slowly with the k-mesh. The density, the spin and orbital moments and the elements' shares have a Gaussian smearing of 0.1 eV. The PAW data and the cutoff, of 561 eV, are the defaults of the DFT code.", "The remaining notes are on the crystal's structure and ground state.", "The magnetic order is undecided, since the lowest states are too close to rank with confidence."]}, "run_times": {"this_property": ["r²SCAN single point (24 atoms, 162 k-points, spin-polarised): 36 s on 8 vCPUs (Intel Xeon).", "NumPy and SciPy, dipolar sum over the spin density: 8 s on 8 vCPUs (Intel Xeon).", "r²SCAN single point with force-theorem magnetic anisotropy, continued from the converged state, 2 runs (24 atoms, 162 k-points, spin-polarised): 2.9 min and 7.0 min (1,296-point k-mesh for the non-self-consistent bands) on 8 vCPUs (Intel Xeon).", "Together these used 85 vCPU-minutes."]}}